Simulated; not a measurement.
{"formula": "LiFePO4", "space_group": "Pnma", "property": "phonon spectrum", "method": {"name": "harmonic phonons by finite displacements in r²SCAN+U", "program": "The DFT code for the forces and phonopy 4.13 for the interpolation, with our own scripts for the force constants and sums", "known_error": "In our tests of r²SCAN on magnetic insulators, mostly with a U, the highest optical frequency at Γ, without any longitudinal shift, was typically 1% from the measured one and at worst 35% (17 crystals), and the entropy, which lacks the spins' part, up to 22% too low (4)."}, "notes": ["The force constants are from frozen waves at 8 distinct wavevectors, on a superlattice that is at least 9 Å across.", "The LO–TO splitting is from Born charges and ε∞ found by perturbation theory with PBEsol+U, on the crystal as relaxed in PBEsol+U, with a U of 3.5 eV on Fe, so the longitudinal modes and the highest frequency are less sure than the rest.", "The optical frequencies at Γ are without the shift of the longitudinal modes.", "On a superlattice under 10 Å across the displacements may be off by 5% or more, since it has few of the long waves on which they rest.", "The sums over the modes are given whether or not the crystal survives to each temperature, and leave out anharmonicity, thermal expansion and the spins' part.", "An instability between the calculated wavevectors could be missed, as could a weak one to a uniform strain.", "The Debye temperature is that of a Debye spectrum with the same mean frequency, and can lie far from the usual one, which rests on the sound waves.", "The dispersion's lines are in the reciprocal axes of the conventional cell, and run from Γ up to the wave that doubles the primitive cell. A point with * is interpolated, which is least sure for the lowest branches, and can make a real mode imaginary. At ζ = 0 the longitudinal modes have their shift for that direction. On a superlattice under 10 Å across, a low mode with * can be off by half or more, as one was in our test of HfVGe.", "Wavevectors q are in the reciprocal axes of the conventional cell.", "The remaining notes are on the crystal's structure and ground state.", "In our tests on oxides, the gap in r²SCAN with a U missed measured ones by 0.5 eV on average, and was about as often too wide as too narrow.", "r²SCAN+U can choose the wrong magnetic order, or give one to a crystal that really has none."], "values": {"has_imaginary_modes": false, "highest_frequency_cm-1": 1162, "optical_frequencies_at_gamma_cm-1": [84, 102, 105, 135, 143, 155, 160, 163, 164, 176, 179, 181, 188, 190, 194, 199, 201, 204, 208, 213, 222, 229, 231, 236, 240, 242, 247, 252, 259, 272, 274, 286, 294, 298, 298, 300, 306, 325, 345, 347, 351, 400, 414, 415, 434, 434, 440, 448, 457, 458, 469, 482, 495, 539, 546, 563, 565, 567, 581, 583, 586, 621, 624, 637, 637, 929, 934, 938, 939, 943, 943, 980, 987, 1003, 1015, 1026, 1069, 1071, 1083, 1094, 1132], "highest_longitudinal_frequency_at_gamma_cm-1": 1162, "frequencies_at_zone_boundary_cm-1": {"q = (1/2, 0, 0)": [54, 54, 59, 59, 102, 102, 122, 122, 156, 156, 170, 170, 178, 178, 185, 185, 194, 194, 198, 198, 207, 207, 210, 210, 228, 228, 244, 244, 249, 249, 265, 265, 284, 284, 291, 291, 297, 297, 322, 322, 336, 336, 352, 352, 411, 411, 417, 417, 444, 444, 451, 451, 473, 473, 491, 491, 542, 542, 565, 565, 582, 582, 584, 584, 622, 622, 642, 642, 931, 931, 939, 939, 943, 943, 983, 983, 1009, 1009, 1070, 1070, 1086, 1086, 1133, 1133], "q = (0, 1/2, 0)": [94, 94, 101, 101, 127, 127, 131, 131, 156, 156, 165, 165, 185, 185, 199, 199, 200, 200, 202, 202, 218, 218, 230, 230, 238, 238, 247, 247, 255, 255, 259, 259, 268, 268, 281, 281, 305, 305, 310, 310, 324, 324, 326, 326, 421, 421, 431, 431, 449, 449, 456, 456, 461, 461, 481, 481, 550, 550, 559, 559, 579, 579, 582, 582, 630, 630, 630, 630, 938, 938, 938, 938, 964, 964, 996, 996, 1045, 1045, 1057, 1057, 1082, 1082, 1094, 1094], "q = (0, 0, 1/2)": [100, 100, 122, 122, 124, 124, 143, 143, 150, 150, 160, 160, 188, 188, 188, 188, 196, 196, 200, 200, 203, 203, 211, 211, 220, 220, 234, 234, 234, 234, 245, 245, 261, 261, 283, 283, 291, 291, 303, 303, 310, 310, 336, 336, 413, 413, 433, 433, 458, 458, 463, 463, 470, 470, 515, 515, 535, 535, 551, 551, 578, 578, 587, 587, 617, 617, 645, 645, 939, 939, 946, 946, 949, 949, 958, 958, 1012, 1012, 1042, 1042, 1110, 1110, 1146, 1146], "q = (1/2, 0, 1/2)": [102, 102, 119, 119, 122, 122, 131, 131, 158, 158, 174, 174, 184, 184, 193, 193, 196, 196, 198, 198, 203, 203, 210, 210, 217, 217, 229, 229, 233, 233, 252, 252, 260, 260, 292, 292, 293, 293, 295, 295, 309, 309, 333, 333, 413, 413, 433, 433, 449, 449, 463, 463, 486, 486, 508, 508, 535, 535, 551, 551, 577, 577, 587, 587, 617, 617, 644, 644, 939, 939, 946, 946, 949, 949, 958, 958, 1022, 1022, 1031, 1031, 1110, 1110, 1146, 1146], "q = (1/2, 1/2, 0)": [102, 102, 102, 102, 120, 120, 120, 120, 167, 167, 167, 167, 186, 186, 186, 186, 211, 211, 211, 211, 219, 219, 219, 219, 242, 242, 242, 242, 252, 252, 252, 252, 275, 275, 275, 275, 313, 313, 313, 313, 323, 323, 323, 323, 424, 424, 424, 424, 454, 454, 454, 454, 472, 472, 472, 472, 553, 553, 553, 553, 581, 581, 581, 581, 630, 630, 630, 630, 938, 938, 938, 938, 975, 975, 975, 975, 1054, 1054, 1054, 1054, 1088, 1088, 1088, 1088], "q = (1/2, 1/2, 1/2)": [124, 124, 124, 124, 155, 155, 155, 155, 172, 172, 172, 172, 181, 181, 181, 181, 200, 200, 200, 200, 216, 216, 216, 216, 236, 236, 236, 236, 253, 253, 253, 253, 271, 271, 271, 271, 284, 284, 284, 284, 314, 314, 314, 314, 429, 429, 429, 429, 451, 451, 451, 451, 488, 488, 488, 488, 548, 548, 548, 548, 579, 579, 579, 579, 626, 626, 626, 626, 939, 939, 939, 939, 983, 983, 983, 983, 1021, 1021, 1021, 1021, 1121, 1121, 1121, 1121], "q = (0, 1/2, 1/2)": [127, 127, 136, 136, 142, 142, 157, 157, 164, 164, 177, 177, 177, 177, 187, 187, 189, 189, 197, 197, 222, 222, 223, 223, 234, 234, 242, 242, 250, 250, 254, 254, 259, 259, 272, 272, 277, 277, 302, 302, 311, 311, 316, 316, 428, 428, 430, 430, 451, 451, 453, 453, 481, 481, 494, 494, 545, 545, 551, 551, 578, 578, 580, 580, 624, 624, 628, 628, 939, 939, 939, 939, 979, 979, 986, 986, 1010, 1010, 1035, 1035, 1115, 1115, 1126, 1126]}, "dispersion_cm-1": {"(ζ, 0, 0)": {"ζ = 0": [0, 0, 0, 84, 102, 105, 135, 144, 155, 160, 163, 164, 176, 179, 181, 188, 190, 194, 199, 201, 204, 208, 213, 222, 229, 231, 240, 242, 247, 252, 259, 267, 272, 286, 294, 296, 298, 300, 306, 325, 330, 347, 351, 353, 400, 414, 415, 434, 434, 440, 448, 457, 469, 474, 482, 498, 539, 546, 563, 567, 580, 581, 583, 586, 621, 624, 637, 647, 929, 934, 939, 939, 943, 943, 980, 987, 1003, 1015, 1069, 1071, 1083, 1088, 1128, 1132], "ζ = 1/4*": [28, 31, 50, 74, 89, 112, 131, 141, 155, 157, 159, 165, 176, 180, 182, 190, 193, 198, 200, 201, 205, 208, 208, 213, 223, 237, 241, 243, 245, 257, 260, 266, 276, 289, 290, 294, 295, 304, 310, 328, 328, 343, 352, 353, 404, 414, 415, 424, 441, 443, 447, 455, 471, 474, 485, 496, 539, 544, 563, 566, 580, 582, 582, 585, 621, 624, 639, 645, 930, 933, 939, 939, 943, 943, 981, 986, 1005, 1013, 1070, 1071, 1084, 1087, 1130, 1133], "ζ = 1/2": [54, 54, 59, 59, 102, 102, 122, 122, 156, 156, 170, 170, 178, 178, 185, 185, 194, 194, 198, 198, 207, 207, 210, 210, 228, 228, 244, 244, 249, 249, 265, 265, 284, 284, 291, 291, 297, 297, 322, 322, 336, 336, 352, 352, 411, 411, 417, 417, 444, 444, 451, 451, 473, 473, 491, 491, 542, 542, 565, 565, 582, 582, 584, 584, 622, 622, 642, 642, 931, 931, 939, 939, 943, 943, 983, 983, 1009, 1009, 1070, 1070, 1086, 1086, 1133, 1133]}, "(0, ζ, 0)": {"ζ = 0": [0, 0, 0, 84, 102, 105, 135, 143, 155, 160, 163, 164, 176, 179, 181, 190, 194, 199, 199, 203, 208, 213, 218, 222, 229, 231, 236, 240, 242, 252, 259, 259, 272, 274, 286, 294, 298, 298, 300, 306, 325, 345, 351, 358, 400, 414, 434, 434, 435, 440, 448, 458, 469, 482, 489, 495, 546, 557, 563, 565, 567, 581, 583, 586, 621, 624, 637, 637, 934, 938, 939, 943, 943, 980, 987, 1003, 1015, 1026, 1049, 1069, 1071, 1083, 1094, 1132], "ζ = 1/4*": [46, 52, 99, 109, 111, 126, 138, 140, 147, 150, 157, 164, 173, 181, 186, 192, 200, 202, 203, 206, 212, 220, 230, 230, 234, 235, 236, 239, 251, 251, 253, 261, 268, 276, 282, 283, 293, 301, 301, 317, 323, 333, 343, 348, 408, 423, 431, 436, 436, 447, 452, 458, 462, 474, 484, 490, 542, 556, 563, 564, 569, 581, 583, 584, 624, 626, 635, 635, 932, 937, 942, 942, 951, 975, 991, 1000, 1032, 1032, 1050, 1068, 1073, 1083, 1090, 1118], "ζ = 1/2": [94, 94, 101, 101, 127, 127, 131, 131, 156, 156, 165, 165, 185, 185, 199, 199, 200, 200, 202, 202, 218, 218, 230, 230, 238, 238, 247, 247, 255, 255, 259, 259, 268, 268, 281, 281, 305, 305, 310, 310, 324, 324, 326, 326, 421, 421, 431, 431, 449, 449, 456, 456, 461, 461, 481, 481, 550, 550, 559, 559, 579, 579, 582, 582, 630, 630, 630, 630, 938, 938, 938, 938, 964, 964, 996, 996, 1045, 1045, 1057, 1057, 1082, 1082, 1094, 1094]}, "(0, 0, ζ)": {"ζ = 0": [0, 0, 0, 84, 102, 105, 135, 143, 155, 160, 163, 164, 176, 179, 181, 188, 190, 199, 200, 201, 204, 208, 213, 222, 229, 234, 236, 240, 242, 247, 259, 269, 272, 274, 286, 294, 298, 300, 301, 306, 325, 345, 347, 400, 401, 414, 415, 434, 434, 440, 448, 457, 458, 477, 495, 528, 539, 546, 563, 565, 569, 581, 583, 586, 621, 637, 637, 647, 929, 934, 938, 939, 943, 943, 980, 987, 1003, 1015, 1026, 1069, 1083, 1094, 1119, 1162], "ζ = 1/4*": [60, 68, 95, 111, 112, 115, 133, 146, 154, 156, 160, 171, 174, 188, 189, 191, 199, 200, 201, 202, 206, 206, 212, 219, 224, 227, 228, 231, 235, 245, 248, 248, 268, 275, 278, 286, 290, 294, 302, 303, 311, 333, 342, 373, 410, 414, 419, 434, 447, 450, 455, 462, 462, 476, 502, 518, 536, 540, 556, 558, 574, 584, 584, 587, 616, 627, 639, 649, 934, 939, 940, 940, 945, 945, 970, 978, 1006, 1017, 1023, 1073, 1096, 1105, 1118, 1158], "ζ = 1/2": [100, 100, 122, 122, 124, 124, 143, 143, 150, 150, 160, 160, 188, 188, 188, 188, 196, 196, 200, 200, 203, 203, 211, 211, 220, 220, 234, 234, 234, 234, 245, 245, 261, 261, 283, 283, 291, 291, 303, 303, 310, 310, 336, 336, 413, 413, 433, 433, 458, 458, 463, 463, 470, 470, 515, 515, 535, 535, 551, 551, 578, 578, 587, 587, 617, 617, 645, 645, 939, 939, 946, 946, 949, 949, 958, 958, 1012, 1012, 1042, 1042, 1110, 1110, 1146, 1146]}}, "density_of_states": {"bin_width_cm-1": 100, "percent_of_modes": [2, 19, 25, 7, 14, 10, 5, 0, 0, 10, 6, 3]}, "mean_frequency_cm-1": 455, "mean_frequency_by_element_cm-1": {"Li": 321, "Fe": 202, "P": 640, "O": 506}, "debye_temperature_of_the_mean_frequency_K": 873, "widest_gap_cm-1": 280, "branch_groups": [{"branches": 56, "range_cm-1": [0, 528], "kinetic_energy_percent": {"O": 51, "Fe": 21, "Li": 20}}, {"branches": 8, "range_cm-1": [535, 587], "kinetic_energy_percent": {"O": 72, "P": 21}}, {"branches": 4, "range_cm-1": [615, 649], "kinetic_energy_percent": {"O": 79, "P": 18}}, {"branches": 16, "range_cm-1": [929, 1162], "kinetic_energy_percent": {"O": 67, "P": 32}}], "zero_point_energy_meV_per_atom": 84.6, "vibrational_free_energy_meV_per_atom": {"50 K": 85, "100 K": 84, "200 K": 76, "298 K": 63, "600 K": -12, "1000 K": -163}, "vibrational_entropy_J_per_K_mol_atoms": {"50 K": 0.6, "100 K": 3.4, "200 K": 10.3, "298 K": 16.4, "600 K": 30.2, "1000 K": 41.9}, "isochoric_heat_capacity_J_per_K_mol_atoms": {"50 K": 1.8, "100 K": 6.7, "200 K": 13.3, "298 K": 17.1, "600 K": 22.0, "1000 K": 23.7}, "isochoric_specific_heat_at_298_K_J_per_g_K": 0.757, "mean_on_site_force_constant_N_per_m": {"Li": 48, "Fe": 162, "P": 1005, "O": 329}, "rms_displacement_along_one_axis_at_298_K_Å": {"Li": 0.131, "Fe": 0.076, "P": 0.067, "O": 0.087}, "rms_displacement_along_one_axis_at_0_K_Å": {"Li": 0.093, "Fe": 0.042, "P": 0.04, "O": 0.057}, "rms_displacement_by_axis_at_298_K_Å": {"Li": {"a": 0.144, "b": 0.124, "c": 0.124}, "Fe": {"a": 0.075, "b": 0.073, "c": 0.08}, "P": {"a": 0.068, "b": 0.069, "c": 0.064}, "O": {"a": 0.09, "b": 0.089, "c": 0.081}}}, "measured": ["The measured standard entropy is 18.71 J/(K·mol of atoms), at 298 K, from the measured heat capacity (Loos, thesis, 2015).", "A measured entropy includes any share of the spins and of the conduction electrons, and what expansion adds, which a value at a fixed volume leaves out.", "Measured: standard entropy 131 J/(mol K) (powder, 298.15 K, integration of heat capacity measured from 2 K)."], "structure": {"cell": {"a": 10.318, "b": 6.01, "c": 4.688}, "sites": [["Li", "4a", 0, 0, 0], ["Fe", "4c", 0.2186, 0.25, 0.4717], ["P", "4c", 0.4063, 0.25, 0.9169], ["O", "4c", 0.044, 0.25, 0.7102], ["O", "4c", 0.4051, 0.25, 0.2419], ["O", "8d", 0.1651, 0.5462, 0.2844]], "relaxed_in": "r²SCAN+U (U = 2.5 eV on Fe)", "starting_structure": "a measured one from the Crystallography Open Database"}, "ground_state": {"method": "r²SCAN+U", "program": "dft", "energy_above_hull_meV_per_atom": 0, "magnetic_order": "antiferromagnetic"}, "notes_on_the_results": {"notes": ["The zone's boundary is listed only where a wave doubles the cell. The softest mode there has 41% of its kinetic energy on O, 34% on Fe and 20% on P, and moves the atoms mostly along b.", "The forces are those of its calculated antiferromagnetic order at 0 K."]}, "run_times": {"this_property": ["r²SCAN+U single point, 115 runs (spin-polarised): from 20 s (28 atoms, 64 k-points) to 2.1 min (56 atoms, 32 k-points) on 16 vCPUs, summing to 2.0 h.", "PBEsol+U single point, 3 runs (28 atoms, spin-polarised): from 21 s (36 k-points) to 1.7 min (140 k-points) on 4 vCPUs (Intel Xeon), summing to 2.6 min.", "PBEsol+U search for the lowest filling of the orbitals (28 atoms, 12 k-points, spin-polarised, light settings): 56 s on 4 vCPUs (Intel Xeon Platinum 8259CL).", "PBEsol+U relaxation (28 atoms, 36 k-points, spin-polarised, 6 steps): 23 s on 16 vCPUs (AMD EPYC).", "PBEsol+U single point with band energies, 2 runs (28 atoms, 140 k-points, spin-polarised): 31 s (bands at 15 k-points) and 54 s (bands at 73 k-points) on 16 vCPUs (AMD EPYC).", "PBEsol+U DFPT permittivity and Born charges with their ground state (28 atoms, 36 k-points, spin-polarised): 4.0 min on 16 vCPUs (AMD EPYC).", "phonopy, phonon spectrum and thermal properties from given force constants (28 atoms): 6 s on 4 vCPUs (AMD EPYC).", "phonopy, phonon density of states from given force constants (28 atoms): 3 s on 4 vCPUs (AMD EPYC).", "phonopy, phonon dispersion from given force constants (28 atoms): 2 s on 4 vCPUs (AMD EPYC).", "Together these used 34 vCPU-hours."]}}